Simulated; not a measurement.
{"formula": "Sc3In3HfSe8", "space_group": "R-3m", "property": "electronic permittivity and Born charges", "method": {"name": "HSE06 perturbation theory, with the ions held, on the structure from r²SCAN+rVV10", "program": "dft", "known_error": "In our tests of HSE06 on 19 crystals without moments, the electronic permittivity was typically 2% from the measured one, and at worst 35% too low."}, "notes": ["The structure's stability wasn't tested in HSE06."], "caution": "Some of these results are doubtful; see the notes after them.", "structure": {"cell": {"a": 7.708, "c": 22.849}, "sites": [["Sc", "9d", 0.5, 0, 0.5], ["In", "9e", 0.5, 0, 0], ["Hf", "3b", 0, 0, 0.5], ["Se", "6c", 0, 0, 0.2334], ["Se", "18h", 0.165, 0.835, 0.5673]], "relaxed_in": "r²SCAN+rVV10", "starting_structure": "a calculated one from the Alexandria database"}, "values": {"electronic_permittivity": null, "refractive_index": null, "principal_refractive_indices": null, "birefringence": null, "reflectance_below_the_gap": null, "electronic_polarisability_Å3_per_formula_unit": null, "electronic_permittivity_tensor": null, "born_charges_e": null}, "ground_state": {"method": "r²SCAN+rVV10", "program": "dft", "energy_above_hull_meV_per_atom": 27, "magnetic_order": "none"}, "notes_on_the_results": {"notes": ["The numbers that follow are only as calculated, and are too unsure to count as results. The response to a field didn't converge with the k-points of our usual mesh, and no finer one was run.", "Electronic permittivity ε∞, with the ions held: 8.39 in the plane of a and b and 9.60 along c, with a mean of 8.79. Well below the gap and above the vibrations, the mean gives a refractive index of 2.965, and the birefringence is 0.203, with the higher index for a field along c.", "Born charges in e, as means over directions: Sc +3.74 (principal values +2.04, +3.99 and +5.19), In +2.59 (principal values +1.54, +2.03 and +4.19), Hf +4.43 (principal values +3.27, +5.01 and +5.01), Se1 −3.15, Se2 −2.85 (principal values −3.13, −2.90 and −2.54).", "Where the gap without exact exchange is narrow or closed, as it is here, HSE06's electronic permittivity can be far off.", "Spin–orbit coupling closes the gap in r²SCAN+rVV10, so these values, which leave it out, may be far off.", "The remaining notes are on the crystal's structure and ground state.", "In r²SCAN+rVV10, a gap as narrow as this crystal's is often half the real one, or less."]}, "run_times": {"this_property": ["HSE06 single point (15 atoms, 25 k-points): 25 s on 16 vCPUs (AMD EPYC).", "HSE06 DFPT permittivity and Born charges with their ground state (15 atoms, 25 k-points): 16 min on 32 vCPUs (Intel Xeon).", "Together these used 8.5 vCPU-hours."]}}